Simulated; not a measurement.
{"formula": "Y2WCrC3", "space_group": "Cm", "property": "magnetic ground state among collinear orders", "method": {"name": "r²SCAN", "program": "dft", "known_error": "On metals of V to Ni other than oxides and halides in our tests, it told rightly whether a magnet has a net moment or is an antiferromagnet in 82 of 96, made strong magnets' net moments 14% too large on average, and gave moments to 13 of 22 that have no magnetic order. Its competing phases and elements may have used any of our builds. Put on one zero, their energies agreed within 0.13 meV per atom in nine of ten, but about one magnetic run in fifty ended in another state."}, "notes": ["The moments are spins alone, and a site's is that within a sphere whose radius is about 0.4 of its atom's shortest bond.", "A label such as C1 counts that element's sites, in the structure's order.", "The values with spin–orbit coupling rest on a further run, with no atom moved and the spins started along c. All the others leave it out.", "The polarisation is averaged over about 0.1 eV.", "Moments that are too large can reverse the polarisation's sign, as they do in iron.", "r²SCAN puts the magnetic metals Cr, Fe and Co too low in energy beside many of their compounds, so one that has been made can seem unstable, most of all where that element is among its competing phases.", "In our tests r²SCAN made most magnetic metals' net moments too large, a few by over half. A weak moment can be several times too large, and even a large one may not be real."], "caution": "Some of these results are doubtful; see the notes after them.", "values": {"magnetic_order": "ferromagnetic", "kind_of_order_is_decided_in_this_method": true, "net_moment_μB_per_formula_unit": 0.92, "magnetisation_T": 0.11, "site_moments_μB": {"Cr": 0.9, "C1": -0.07, "C2": -0.05}, "spin_polarisation_at_fermi_level_percent": 26, "with_spin_orbit": {"sizes_of_spin_moments_μB": {"Cr": 0.87}, "net_spin_moment_μB_per_formula_unit": 0.87}, "without_it_on_the_same_k_points": {"sizes_of_spin_moments_μB": {"Cr": 0.88}, "net_spin_moment_μB_per_formula_unit": 0.89}, "list_of_orders": [{"order": "parallel spins", "energy_meV_per_magnetic_atom": 0}, {"order": "spins opposed in none of the Cr–Cr pairs at 3.40 Å, half at 5.62 Å and half at 5.71 Å", "energy_meV_per_magnetic_atom": 11.9}, {"order": "spins opposed in none of the Cr–Cr pairs at 3.40 Å, all at 5.62 Å and none at 5.71 Å", "energy_meV_per_magnetic_atom": 13.3}, {"order": "spins opposed in half of the Cr–Cr pairs at 3.40 Å, half at 5.62 Å and 1/4 at 5.71 Å (0.7 μB on Cr)", "energy_meV_per_magnetic_atom": 25}, {"order": "spins opposed in all of the Cr–Cr pairs at 3.40 Å, none at 5.62 Å and half at 5.71 Å (0.5 μB on Cr)", "energy_meV_per_magnetic_atom": 36}]}, "structure": {"cell": {"a": 10.912, "b": 3.397, "c": 5.625, "beta": 106.48}, "sites": [["Y", "2a", 0, 0, 0], ["Y", "2a", 0.2162, 0, 0.64], ["W", "2a", 0.4524, 0, 0.4389], ["Cr", "2a", 0.7608, 0, 0.2056], ["C", "2a", 0.3191, 0, 0.0892], ["C", "2a", 0.6092, 0, 0.3172], ["C", "2a", 0.8792, 0, 0.5588]], "relaxed_in": "r²SCAN", "starting_structure": "a calculated one from the Open Quantum Materials Database"}, "ground_state": {"method": "r²SCAN", "program": "dft", "energy_above_hull_meV_per_atom": 40}, "notes_on_the_results": {"notes": ["By their coarse meshes of k-points, the list's energies can be several meV off.", "This is the lowest state found from 13 collinear starts. The list's distances and energies, per Cr, are from rougher runs with fewer k-points, on the structure relaxed from parallel spins. An order that turns over less often, as with two layers up and two down, or unevenly, as with one spin in four, lies closer to parallel spins, at +11.9 meV per Cr in the rougher runs, but isn't counted as the best other state. The list leaves out further states, from +27 up."]}}